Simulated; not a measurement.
{"formula": "KBiO3", "space_group": "Pn-3", "property": "core-level binding energy in X-ray photoemission", "of": {"line": "O 1s"}, "method": {"name": "HSE06 without the valence electrons' spin–orbit coupling, with a core electron taken out of one atom in a supercell of 60 atoms, and the valence electrons relaxed (ΔSCF)", "program": "dft", "known_error": "In our tests without moments, this calculation in HSE06 missed 25 measured lines of B to Ti by 0.45 eV on average, mostly on the low side."}, "notes": ["The hole leaves the supercell charged. The DFT code adds 0.49 eV for its periodic images, with the electrons' permittivity of 4.1 that it gives in r²SCAN.", "Counted from the valence band's top, an energy tells as much of that top as of the atom's charge, and a spectrum that is counted from the Fermi level would lie higher.", "The sites of O are numbered as the structure lists them, and a value without a site is the mean over its atoms.", "The energies are the calculation's own, with no measured line to set their scale. In the supercell, the DFT code's search for a lower state of the electrons was off. Satellites, vibrations and surfaces are left out.", "The remaining notes are on the crystal's structure and ground state.", "A real form can lie above another if it is made at high pressure or temperature. DFT can also misrank two forms, as r²SCAN puts rutile above anatase, and hcp Co above bcc.", "The gap in r²SCAN is typically 20 to 30% too narrow, by our tests."], "caution": "The crystal's structure or ground state is in some doubt; see the notes after the results.", "values": {"binding_energy_from_the_valence_band_top_eV": 525.95, "binding_energy_from_the_valence_band_top_by_site_eV": {"O1": 525.84, "O2": 526.0}, "counted_from": "the valence band's top"}, "structure": {"origin_choice": 2, "cell": {"a": 10.038}, "sites": [["K", "4b", 0, 0, 0], ["K", "8e", 0.4058, 0.4058, 0.4058], ["Bi", "12g", 0.09, 0.75, 0.25], ["O", "12f", 0.6103, 0.25, 0.25], ["O", "24h", 0.0375, 0.086, 0.747]], "relaxed_in": "r²SCAN", "starting_structure": "a calculated one from the Materials Project"}, "ground_state": {"method": "r²SCAN", "program": "dft", "energy_above_hull_meV_per_atom": 6, "magnetic_order": "none"}, "notes_on_the_results": {"notes": ["The same calculation in plain r²SCAN gives a mean of 527.45 eV. Part of that difference is the core's own, and alike in all of the element's crystals.", "The remaining notes are on the crystal's structure and ground state.", "The crystal lies 6 meV per atom above another structure of this formula, one built by analogy with a form of KSbO₃, in space group R-3."]}, "run_times": {"this_property": ["HSE06 single point (60 atoms, 2×2×2 k-mesh): 78 s on 16 vCPUs (Intel Xeon).", "r²SCAN DFPT permittivity and Born charges with their ground state (60 atoms, 32 k-points, further k-points of its own for the field's response): 5.3 min on 16 vCPUs (AMD EPYC).", "pydefect, image-charge correction: 1 s on 4 vCPUs (Intel Xeon).", "HSE06 ΔSCF core-level binding energy from a ground state and a spin-polarised core-hole run, 2 runs (60 atoms, 2×2×2 k-mesh): 14 to 33 min each on 32 vCPUs.", "r²SCAN single point (60 atoms, 2×2×2 k-mesh): 28 s on 4 vCPUs (Intel Xeon).", "r²SCAN ΔSCF core-level binding energy from a ground state and a spin-polarised core-hole run, 2 runs (60 atoms, 2×2×2 k-mesh): 82 s to 1.9 min each on 16 vCPUs (Intel Xeon).", "Together these used 27 vCPU-hours."]}}